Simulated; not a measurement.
{"formula": "LaPO4", "space_group": "P2_1/c", "property": "relaxed structure and ground state", "method": {"name": "PBE+D3", "program": "dft", "in_general": "The crystal is relaxed with density functional theory in a plane-wave PAW code, using PBE+D3, with spin. That is PBE, a GGA functional, with the D3(BJ) correction for dispersion forces. DFT starts from a learned potential's guess (PET-MAD or PET-OMat) where that lies near the starting structure, and from the starting structure too where the guess goes far. A few collinear magnetic orders are tried wherever a moment survives, and the relaxation keeps the starting symmetry unless such an order lowers it. All this is at 0 K, for perfectly ordered crystals, without zero-point energy, spin–orbit coupling or a Hubbard U."}, "values": {"volume_Å3_per_atom": 12.86, "density_g_per_cm3": 5.03, "formation_energy_eV_per_atom": -3.088, "band_gap_eV": 4.7, "least_direct_gap_eV": 4.7, "magnetic_order": "none"}, "structure": {"cell": {"a": 6.51, "b": 7.096, "c": 8.294, "beta": 126.36}, "sites": [["La", "4e", 0.1819, 0.1596, 0.2824], ["P", "4e", 0.3088, 0.6632, 0.1961], ["O", "4e", 0.1173, 0.6683, 0.6191], ["O", "4e", 0.1948, 0.5067, 0.2517], ["O", "4e", 0.3316, 0.6062, 0.0265], ["O", "4e", 0.4154, 0.2138, 0.127]], "relaxed_in": "PBE+D3", "starting_structure": "a measured one from the Crystallography Open Database", "before_relaxation": {"space_group": "P2_1/c", "cell": {"a": 6.503, "b": 7.071, "c": 8.28, "beta": 126.59}, "sites": [["La", "4e", 0.1809, 0.1603, 0.2815], ["P", "4e", 0.3074, 0.6639, 0.1953], ["O", "4e", 0.1165, 0.6685, 0.6201], ["O", "4e", 0.1974, 0.5077, 0.2497], ["O", "4e", 0.327, 0.6071, 0.0252], ["O", "4e", 0.4176, 0.2168, 0.1277]]}}, "measured": ["Measured at an unlisted temperature: a = 6.503 Å, b = 7.071 Å, c = 8.280 Å and β = 126.59° (Ni et al., American Mineralogist 80, 21, 1995; COD 9001647). The relaxed volume is 0.9% larger. In the measured cell, the relaxed fractional coordinates put every atom within 0.04 Å of its measured place."], "notes_on_the_results": {"notes": ["Relaxed LaPO₄: space group P2_1/c, 24 atoms in the primitive cell, 12.86 Å³ per atom, 5.03 g/cm³", "Neighbours: La has 9 O at 2.48 to 2.80 Å [1 more O at 3.22 Å]. P has 4 O (1 at 1.54, 2 at 1.55 and 1 at 1.56 Å). O1 has 1 P at 1.56 Å and 3 La (1 at 2.60, 1 at 2.68 and 1 at 2.80 Å). O2 has 1 P at 1.55 Å and 2 La at 2.48 and 2.54 Å. O3 has 1 P at 1.55 Å and 2 La at 2.50 and 2.59 Å. O4 has 1 P at 1.54 Å and 2 La at 2.48 and 2.54 Å.", "Formation energy: −3.088 eV per atom, from double hcp La (space group P6_3/mmc), black P (space group Cmce; measured enthalpies start from red P or else from white P, which lies higher) and O₂ molecules.", "Magnetism: no moments survive from a start with parallel spins.", "Band gap (PBE+D3): 4.70 eV, direct, at the zone-boundary point k = (0.5, 0, 0). The conduction bands are as low at a point near k = (0.35, 0, −0.35), to within 0.01 eV. Here k is in the reciprocal axes of the conventional cell."]}, "run_times": {"this_calculation": ["PBE+D3 single point, 2 runs (24 atoms): 22 s (36 k-points, spin-polarised) and 47 s (126 k-points) on 4 vCPUs (Intel Xeon).", "PBE+D3 relaxation (24 atoms, 36 k-points, 7 steps): 18 s on 16 vCPUs (Intel Xeon).", "PBE+D3 single point with band energies (24 atoms, 36 k-points, bands at 90 k-points): 27 s on 16 vCPUs (Intel Xeon).", "PBE+D3 single point with band energies (24 atoms, 36 k-points, bands at 26 k-points): 39 s on 4 vCPUs (Intel Xeon).", "s-dftd3, D3 dispersion energies at several volumes (24 atoms): 1 s on 4 vCPUs (AMD EPYC).", "Together these used 19 vCPU-minutes."]}}